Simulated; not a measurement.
{"formula": "Ni6SiTe2", "space_group": "I4mm", "property": "electric field gradients and quadrupole couplings", "method": {"name": "r²SCAN", "program": "our DFT code", "known_error": "In our tests on 74 crystals, none a known magnet or with a U, 83 quadrupole couplings lay typically 10% from the measured ones, but small ones can be far off, and in four salts with nearly degenerate d orbitals Fe's Mössbauer splittings were mostly 1.6 to 3 times too large."}, "notes": ["The gradients are for atoms at rest. Vzz is the tensor's principal value of largest size. A coupling is the size of eQVzz/h, for the isotope's tabulated quadrupole moment Q (Stone, IAEA, INDC(NDS)-0833, 2021). A site's number counts its element's sites in the structure's order.", "Spin–orbit coupling is left out, which can move the gradients at and beside Te. In our tests it moved some heavy elements' by next to nothing, and Bi's in Bi₂Se₃ by over half.", "The gradient at Ni1, Ni2, Ni3 and Ni4 is less sure than the known error says. In our repeats of gradients over 0.3 × 10²¹ V/m² that passed our other checks, our DFT code's and VASP's sizes differed by over a quarter at 17 of 48 sites of Ni and 12 of 44 of Ir, against 4% of all others.", "The gradients are those of the magnetic state, whose order, uneven filling of the orbitals or slight distortion can give a site a gradient or an asymmetry that the structure's symmetry forbids. Where it makes a site's atoms differ, the largest is given. An NQR line leaves out the hyperfine field of that order, which would split it."], "caution": "Some of these results are doubtful; see the notes after them.", "values": {"sites": {"Ni1": {"Vzz_1e21_V_per_m2": -3.35, "asymmetry": 0.0, "Vzz_axis": "along c", "isotope": "61Ni", "quadrupole_coupling_size_MHz": 13.1, "highest_NQR_line_MHz": 6.56}, "Ni2": {"Vzz_1e21_V_per_m2": -3.39, "asymmetry": 0.0, "Vzz_axis": "along c (towards a neighbouring Te)", "isotope": "61Ni", "quadrupole_coupling_size_MHz": 13.3, "highest_NQR_line_MHz": 6.65}, "Ni3": {"Vzz_1e21_V_per_m2": 2.27, "asymmetry": 0.08, "Vzz_axis": "along c", "isotope": "61Ni", "quadrupole_coupling_size_MHz": 8.87, "highest_NQR_line_MHz": 4.44}, "Ni4": {"Vzz_1e21_V_per_m2": 2.35, "asymmetry": 0.01, "Vzz_axis": "along c", "isotope": "61Ni", "quadrupole_coupling_size_MHz": 9.21, "highest_NQR_line_MHz": 4.6}, "Si": {"Vzz_1e21_V_per_m2": -1.01, "asymmetry": 0.0}, "Te1": {"Vzz_1e21_V_per_m2": 2.07, "asymmetry": 0.0}, "Te2": {"Vzz_1e21_V_per_m2": -5.18, "asymmetry": 0.0}}}, "structure": {"cell": {"a": 3.698, "c": 18.568}, "sites": [["Ni", "2a", 0, 0, 0], ["Ni", "2a", 0, 0, 0.3092], ["Ni", "4b", 0, 0.5, 0.0835], ["Ni", "4b", 0, 0.5, 0.4159], ["Si", "2a", 0, 0, 0.499], ["Te", "2a", 0, 0, 0.173], ["Te", "2a", 0, 0, 0.8195]], "relaxed_in": "r²SCAN", "starting_structure": "a calculated one, made by putting other elements into a structure from the Materials Project or the Crystallography Open Database and relaxing it with the learned potential PET-OMat"}, "ground_state": {"method": "r²SCAN", "program": "our DFT code", "energy_above_hull_meV_per_atom": 54, "magnetic_order": "ferromagnetic", "kind_of_order_is_decided_in_this_method": false}, "notes_on_the_results": {"notes": ["By Löwdin's projections, Ni1's d orbitals hold 8.90 electrons, and dxy + dx²−y² − (dxz + dyz)/2 − dz² is −0.09, with z along the axis of Vzz; Ni2's d orbitals hold 9.02 electrons, and dxy + dx²−y² − (dxz + dyz)/2 − dz² is −0.05, with z along the axis of Vzz; Ni4's d orbitals hold 8.94 electrons, and dxy + dx²−y² − (dxz + dyz)/2 − dz² is +0.03, with z along the axis of Vzz. These counts move charge from anions to cations, so they compare only between sites with like neighbours, and to about 0.03 electron. A positive imbalance makes Vzz more positive, but uneven p orbitals, which aren't counted, often outweigh it.", "At Si, Te1 and Te2, a coarser mesh of k-points may change the gradient by up to a quarter, or by 0.04 × 10²¹ V/m² where it is small.", "The remaining notes are on the crystal's structure and ground state.", "The magnetic order is undecided, since the lowest states are too close to rank with confidence. DFT often gives a metal weak moments that the real one lacks, so this one's may not be real."]}, "run_times": {"this_property": ["Our DFT code, r²SCAN single point with electric field gradients, 2 runs (9 atoms, spin-polarised): 2.1 min (1,600 k-points) and 2.8 min (3,125 k-points) on 16 vCPUs (AMD EPYC).", "Our DFT code, r²SCAN single point (9 atoms, 675 k-points, spin-polarised): 4.1 min on 4 vCPUs (AMD EPYC).", "Together these used 94 vCPU-minutes."]}}